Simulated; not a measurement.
{"formula": "AgAuSe", "space_group": "P2_1", "property": "lattice thermal conductivity", "of": {"temperature_K": 300}, "method": {"name": "the phonons' Boltzmann equation with three-phonon, four-phonon and isotope scattering but none by electrons, and wave-like tunnelling between branches, on forces from r²SCAN+rVV10", "program": "The DFT code, phono3py 4.13 and FourPhonon 1.3, with our own scripts for the force constants", "known_error": "In our test of r²SCAN near 300 K on 7 crystals with such strongly damped phonons, it was typically a factor of 1.4 from the measured value, and mostly too low. None of those was a metal or a magnet, or held hydrogen."}, "notes": ["The crystal is taken as perfectly ordered, and any mixing of its elements on one kind of site, as in a solid solution, would usually lower the conductivity, and greatly if their masses differ widely.", "The conductivity is a mean over directions, for the perfect lattice as it is at 0 K, whether or not that survives to this temperature.", "The force constants were fitted to the forces in 244 randomly displaced supercells, without the long-range forces of Born charges, which need a gap.", "The strongest bonds set the cubic forces' share, which says little of a loosely held atom.", "The carriers' medians are weighted by the heat that each mode carries, and that of the free path needn't be the product of the other two. These medians follow whichever modes still carry the heat, so more scattering can raise them.", "The carriers' speed along a direction is only its part that way, and the figures that name no direction are of the mean.", "Branches are counted from the lowest at each wavevector.", "The phonons' mesh has 2,145 wavevectors, and a listed mode's share of the heat is that of all its equivalent wavevectors together. The modes nearest Γ also stand for the longer waves that the mesh misses, so their shares, and those of the lowest frequencies, depend on the mesh. The four-phonon rates are sampled at random, so the lifetime and share of a mode that is scattered mostly that way can be far off.", "Tunnelling between branches is in the conductivity, and is left out of the shares of the heat and of the medians.", "The heat capacity and the diffusivity too are the vibrations' alone.", "The supercells' electrons are smeared by 0.2 eV, which weakens any anomaly that comes from the Fermi surface.", "Wavevectors q are in the reciprocal axes of the conventional cell.", "The values leave out spin–orbit coupling.", "The remaining notes are on the crystal's structure and ground state.", "r²SCAN+rVV10 puts Cu's and Ag's filled d levels too high, so such a compound's gap is typically 0.6 to 1.1 eV too narrow, and can close."], "caution": "Some of these results are doubtful; see the notes after them.", "structure": {"cell": {"a": 4.4, "b": 5.656, "c": 5.519, "beta": 98.65}, "sites": [["Ag", "2a", 0.0302, 0, 0.4419], ["Au", "2a", 0.0031, 0.8611, 0.9463], ["Se", "2a", 0.3564, 0.653, 0.2759]], "relaxed_in": "r²SCAN+rVV10", "starting_structure": "a calculated one from the Alexandria database"}, "values": {"conductivity_W_per_m_K": 0.7, "conductivity_by_axis_W_per_m_K": {"a": 0.39, "b": 0.91, "c": 0.79}, "isotopically_pure_conductivity_W_per_m_K": 0.7, "conductivity_in_100_nm_grains_W_per_m_K": 0.62, "conductivity_by_axis_within_one_100_nm_grain_W_per_m_K": {"a": 0.31, "b": 0.83, "c": 0.7}, "frequency_below_which_heat_is_carried_in_100_nm_grains_cm-1": {"50%": 30, "90%": 151}, "percent_of_heat_by_the_lowest_three_branches_in_100_nm_grains": 61, "lattice_thermal_diffusivity_mm2_per_s": 0.39, "isochoric_heat_capacity_MJ_per_m3_K": 1.78, "heat_carriers": {"median_free_path_nm": 5.9, "median_speed_km_per_s": 1.1, "median_lifetime_ps": 5.4, "percent_of_heat_capacity_that_carries_half_the_heat": 1.9}, "heat_carriers_along_the_best_direction": {"median_speed_km_per_s": 0.91, "median_lifetime_ps": 2.8, "percent_of_heat_capacity_that_carries_half_the_heat": 2.4}, "heat_carriers_along_the_worst_direction": {"median_speed_km_per_s": 0.79, "median_lifetime_ps": 13, "percent_of_heat_capacity_that_carries_half_the_heat": 0.31}, "frequency_below_which_heat_is_carried_cm-1": {"50%": 25, "90%": 141}, "percent_of_heat_by_frequency_cm-1": {"0 to 20": 37, "20 to 40": 29, "40 to 60": 14, "60 to 80": 4, "80 to 100": 4, "100 to 120": 2, "120 to 140": 0, "140 to 160": 3, "160 to 180": 2, "over 180": 4}, "percent_of_heat_by_branch": {"1": 26, "2": 24, "3": 16, "4": 2, "5": 6, "6": 6, "7 to 18": 20}, "modes_that_carry_the_most_heat": [{"branch": 2, "at": "q = (1/15, 0, 0)", "equivalent_wavevectors": 2, "frequency_cm-1": 6, "speed_km_per_s": 1.2, "lifetime_ps": 130, "percent_of_heat": 1.7}, {"branch": 2, "at": "q = (1/15, 1/11, 0)", "equivalent_wavevectors": 4, "frequency_cm-1": 11, "speed_km_per_s": 2.0, "lifetime_ps": 24, "percent_of_heat": 1.5}, {"branch": 3, "at": "q = (1/15, 1/11, 0)", "equivalent_wavevectors": 4, "frequency_cm-1": 18, "speed_km_per_s": 2.8, "lifetime_ps": 12, "percent_of_heat": 1.4}, {"branch": 3, "at": "q = (1/15, 0, 0)", "equivalent_wavevectors": 2, "frequency_cm-1": 10, "speed_km_per_s": 2.0, "lifetime_ps": 35, "percent_of_heat": 1.3}, {"branch": 1, "at": "q = (1/15, 1/11, −1/13)", "equivalent_wavevectors": 4, "frequency_cm-1": 10, "speed_km_per_s": 1.4, "lifetime_ps": 44, "percent_of_heat": 1.2}, {"branch": 2, "at": "q = (0, 0, 1/13)", "equivalent_wavevectors": 2, "frequency_cm-1": 9, "speed_km_per_s": 1.9, "lifetime_ps": 38, "percent_of_heat": 1.2}, {"branch": 3, "at": "q = (0, 0, 1/13)", "equivalent_wavevectors": 2, "frequency_cm-1": 14, "speed_km_per_s": 2.9, "lifetime_ps": 16, "percent_of_heat": 1.1}, {"branch": 3, "at": "q = (0, 1/11, 1/13)", "equivalent_wavevectors": 4, "frequency_cm-1": 23, "speed_km_per_s": 3.1, "lifetime_ps": 7.3, "percent_of_heat": 1.1}], "heat_capacity_weighted_anharmonic_linewidth_percent_of_frequency": 6.8, "cubic_forces_at_classical_thermal_displacements_percent_of_harmonic": 25, "four_phonon_percent_of_heat_carrying_phonons_scattering": 23, "tunnelling_percent_of_conductivity": 18}, "ground_state": {"method": "r²SCAN+rVV10", "program": "dft", "energy_above_hull_meV_per_atom": 59, "magnetic_order": "none"}, "notes_on_the_results": {"notes": ["In r²SCAN+rVV10 the crystal has no gap, or one of under 0.1 eV. Heat that electrons carry, which is most of a good metal's, is left out, and so is their scattering of phonons. In our test, InAs, InSb and black phosphorus, whose calculated gaps are under 0.1 eV, came within 13% of their measured conductivities. Cu, TiC and θ-TaN came within 15% of the lattice's part in published calculations that have that scattering, but W was 4 times as high. Al was about 2 to 3.5 times as high as published even without it. TiN, HfN, TaC and NbC, which were checked for their high values, were 4 to 9 times as high as published lattice parts.", "The conductivity would be 29% higher without four-phonon scattering, and unchanged in the relaxation-time approximation.", "Our own correction for the longest sound waves, which phono3py's mesh samples poorly, gives 8% of the conductivity.", "The grains' walls are taken to scatter every phonon. The conductivity in grains includes 0.13 W/(m K) of tunnelling, which was calculated again with the walls' scattering added to the modes' widths. The values by axis within one grain include tunnelling.", "Tunnelling isn't calculated again for the mean values without four-phonon scattering and with one isotope of each element, but is held at 0.13 W/(m K).", "By the fitted force constants, the lowest optical mode at Γ is 34 cm⁻¹, with 81% of its kinetic energy on Ag and 15% on Au; and the lowest mode of the waves that double the cell, at q = (0, 0, 1/2), is 21 cm⁻¹, moving the atoms mostly along a, with 70% of its kinetic energy on Ag and 26% on Se. Under 40 cm⁻¹ the fit can be off by tens of cm⁻¹, and can hide a weak instability. A mode can be low because its atoms are heavy, so these shares needn't show which atom is held most loosely.", "At 300 K its phonons are strongly damped. Heat then also shifts their frequencies, which is left out, and can change the value by a third or more.", "A separate calculation of its harmonic spectrum, by frozen waves, found no imaginary mode at its own wavevectors.", "The remaining notes are on the crystal's structure and ground state.", "Another structure of this formula, one from Alexandria in space group C2/m, lies 37 meV per atom below the crystal."]}, "run_times": {"this_property": ["Drawing of randomly displaced supercells: 1 s on 4 vCPUs (AMD EPYC).", "r²SCAN+rVV10 single point, 248 runs: from 13 s (24 atoms, 32 k-points) to 96 s (24 atoms, 45 k-points) on 16 vCPUs, summing to 2.2 h.", "phono3py and FourPhonon, phonon Boltzmann transport with three-phonon scattering and randomly sampled four-phonon processes, after a fit of force constants to given forces (6 atoms, 2,145 three-phonon q-points): 4.1 min on 16 vCPUs (AMD EPYC).", "Together these used 37 vCPU-hours."]}}